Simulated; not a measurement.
{"material": "Zn₀.₂₅Mg₀.₇₅S₀.₁₈₇₅Se₀.₈₁₂₅/InP on InP(110)", "family": "junctions between semiconductors of different families", "design": {"substrate": "InP", "face": "110", "first": "Zn0.25Mg0.75S0.1875Se0.8125", "second": "InP"}, "junction": "Zn₀.₂₅Mg₀.₇₅S₀.₁₈₇₅Se₀.₈₁₂₅/InP on InP(110)", "substrate": "InP", "face": "110", "method": "VASP. Each layer is strained to the substrate's lattice and relaxed in r²SCAN+rVV10. Its band edges are HSE06's, plus the shift that spin–orbit coupling gives the valence edge in r²SCAN. A superlattice of the two, relaxed in r²SCAN, lines them up. An alloy's conduction edge is the centre of its lowest unfolded valley. Its valence edge comes from the centre of its cell's three top levels, split again by the standard three-band formula, with its parents' calculated splitting under this strain and the cell's own strength of spin–orbit coupling.", "check_against_measurements": {"summary": "Against 14 measured junctions between families, the barrier for holes missed by 0.38 eV on average and by up to 0.75. Ten have germanium or its tin alloy as one side, six of them from one laboratory, and all ten steps came out too large in size. Only two join a III–V to a II–VI, and both came out about 0.2 eV too small. The other two, with silicon and copper chloride, came out 0.6 eV too small, and silicon-rich layers were left out of these rules after that was seen. Ten were measured on (001), where the offset depends on the interface's make-up, and all were calculated on (110). Barriers for electrons missed by 0.34 on average, their changes were no better than predicting none, and the gaps weren't scored.", "properties": {"barrier for holes": {"bar": "missed, with values 0.38 eV off on average against a bar of 0.34, though its error in a change is 0.17 where predicting no change has 0.49", "least_change_taken_as_resolved": "0.65 eV"}}, "failed": {"barrier for electrons": "an error in a change of 0.34 eV, against a bar of 0.17 and 0.33 for predicting no change"}}, "limits": "The atoms are at rest and the interfaces abrupt. Each layer is taken as coherent and uniform, whether or not it could be grown so. This method's gaps are mostly too small, by up to about 0.3 eV in cubic III–V compounds, 0.5 in cubic II–VI ones and 0.9 in ZnO, so it can close a narrow gap that is really open. Real interfaces between families mix and dope each other, which is left out. Against the centre of the top levels in cells of 256 atoms, in r²SCAN without spin–orbit coupling, an alloy's valence edge was mostly within 0.04 eV, but up to 0.12 too low in alloys of very unlike anions, whose highest, partly localised level lay up to 0.18 above it. The small cell also mixes the valleys, so the conduction edge can lie 0.3 eV above the cell's lowest level, and is then uncertain by about 0.1.", "definition": "A barrier is the step in energy that a carrier meets in passing from the first layer into the second, as the mean of the superlattice's two interfaces. For electrons it is the second layer's conduction edge less the first's, and for holes the first layer's valence edge less the second's.", "barriers_eV": {"HSE06": {"electrons": -0.552, "holes": -1.218}, "HSE06 with spin–orbit coupling": {"electrons": -0.552, "holes": -1.171}}, "alignment_as_calculated": "of type I, with both carriers in the second layer, though its smaller barrier is near enough to zero for the method's error to change the type", "first_layer": {"material": "Zn0.25Mg0.75S0.1875Se0.8125", "cell": "one special quasirandom structure of 32 atoms", "unstrained_a_by_Vegards_law_A": 5.809, "mean_strain_in_plane_percent": 1.31, "strain_along_growth_axis_percent": -1.16, "mean_tensile_stress_in_plane_GPa": 1.2, "mean_bond_lengths_A": {"Mg–S": 2.477, "Mg–Se": 2.57, "Zn–S": 2.378, "Zn–Se": 2.48}, "band_gap_eV": {"HSE06": 3.181, "HSE06 with spin–orbit coupling": 3.107}, "HSE06_valleys_above_conduction_edge_eV": {"Γ": [0.0], "X": [0.91, 0.92, 0.91], "Δ": [1.08, 1.1, 1.07], "L": [1.52, 1.52, 1.63, 1.56]}, "splitting_of_top_two_valence_bands_from_its_parents_under_this_strain_eV": 0.099, "small_cells_own_highest_level_above_the_valence_edge_eV": 0.015, "structure_before_relaxing": {"cell_A": [[8.323, 0.0, 0.0], [0.0, 11.77, 0.0], [0.0, 0.0, 8.151]], "symbols": ["Zn", "S", "Zn", "Se", "Mg", "Se", "Zn", "Se", "Mg", "S", "Zn", "Se", "Mg", "Se", "Mg", "Se", "Mg", "Se", "Mg", "Se", "Mg", "Se", "Mg", "Se", "Mg", "Se", "Mg", "Se", "Mg", "Se", "Mg", "S"], "positions_A": [[0.0, 0.0, 1.019], [0.0, 1.471, 3.057], [2.081, 2.942, 3.057], [2.081, 4.414, 1.019], [0.0, 0.0, 5.095], [0.0, 1.471, 7.132], [2.081, 2.942, 7.132], [2.081, 4.414, 5.095], [0.0, 5.885, 1.019], [0.0, 7.356, 3.057], [2.081, 8.828, 3.057], [2.081, 10.299, 1.019], [0.0, 5.885, 5.095], [0.0, 7.356, 7.132], [2.081, 8.828, 7.132], [2.081, 10.299, 5.095], [4.161, 0.0, 1.019], [4.161, 1.471, 3.057], [6.242, 2.942, 3.057], [6.242, 4.414, 1.019], [4.161, 0.0, 5.095], [4.161, 1.471, 7.132], [6.242, 2.942, 7.132], [6.242, 4.414, 5.095], [4.161, 5.885, 1.019], [4.161, 7.356, 3.057], [6.242, 8.828, 3.057], [6.242, 10.299, 1.019], [4.161, 5.885, 5.095], [4.161, 7.356, 7.132], [6.242, 8.828, 7.132], [6.242, 10.299, 5.095]]}, "structure_after_relaxing": {"cell_A": [[8.323, 0.0, 0.0], [0.0, 11.77, 0.0], [0.0, 0.0, 8.12]], "symbols": ["Zn", "S", "Zn", "Se", "Mg", "Se", "Zn", "Se", "Mg", "S", "Zn", "Se", "Mg", "Se", "Mg", "Se", "Mg", "Se", "Mg", "Se", "Mg", "Se", "Mg", "Se", "Mg", "Se", "Mg", "Se", "Mg", "Se", "Mg", "S"], "positions_A": [[0.033, 0.062, 1.08], [0.072, 1.454, 3.001], [2.009, 2.846, 3.042], [2.067, 4.308, 1.033], [-0.009, -0.017, 4.997], [0.042, 1.443, 7.146], [2.047, 2.894, 7.108], [2.026, 4.295, 5.058], [0.048, 5.924, 1.087], [0.047, 7.427, 3.052], [1.993, 8.792, 3.043], [1.99, 10.31, 1.091], [0.01, 5.916, 5.006], [-0.009, 7.375, 7.101], [2.079, 8.828, 7.117], [2.074, 10.261, 5.009], [4.107, 0.007, 1.041], [4.116, 1.534, 3.066], [6.342, 2.844, 3.022], [6.279, 4.45, 1.05], [4.207, -0.073, 5.046], [4.099, 1.499, 7.085], [6.245, 2.94, 7.121], [6.259, 4.417, 5.036], [4.144, 5.856, 1.04], [4.091, 7.446, 3.048], [6.305, 8.838, 3.088], [6.308, 10.419, 1.049], [4.113, 5.823, 5.048], [4.191, 7.383, 7.098], [6.27, 8.933, 7.068], [6.276, 10.343, 5.047]]}}, "second_layer": {"material": "InP", "cell": "four atoms", "unstrained_a_by_Vegards_law_A": 5.885, "mean_strain_in_plane_percent": 0.0, "strain_along_growth_axis_percent": -0.0, "mean_tensile_stress_in_plane_GPa": -0.0, "mean_bond_lengths_A": {"In–P": 2.548}, "band_gap_eV": {"HSE06": 1.411, "HSE06 with spin–orbit coupling": 1.384}, "HSE06_valleys_above_conduction_edge_eV": {"Γ": [0.0], "L": [0.81, 0.81, 0.81, 0.81], "X": [0.97, 0.97, 0.97], "Δ": [1.04, 1.04, 1.04]}, "r2SCAN_splitting_of_top_two_valence_bands_eV": 0.0, "structure_before_relaxing": {"cell_A": [[4.161, 0.0, 0.0], [0.0, 5.885, 0.0], [0.0, 0.0, 4.161]], "symbols": ["In", "P", "In", "P"], "positions_A": [[0.0, 0.0, 1.04], [0.0, 1.471, 3.121], [2.081, 2.942, 3.121], [2.081, 4.414, 1.04]]}, "structure_after_relaxing": {"cell_A": [[4.161, 0.0, 0.0], [0.0, 5.885, 0.0], [0.0, 0.0, 4.161]], "symbols": ["In", "P", "In", "P"], "positions_A": [[0.0, 0.0, 1.04], [0.0, 1.471, 3.121], [2.081, 2.942, 3.121], [2.081, 4.414, 1.04]]}}, "superlattice_before_relaxing": {"cell_A": [[8.323, 0.0, 0.0], [0.0, 11.77, 0.0], [0.0, 0.0, 32.886]], "symbols": ["Zn", "S", "Zn", "Se", "Mg", "Se", "Zn", "Se", "Mg", "S", "Zn", "Se", "Mg", "Se", "Mg", "Se", "Mg", "Se", "Mg", "Se", "Mg", "Se", "Mg", "Se", "Mg", "Se", "Mg", "Se", "Mg", "Se", "Mg", "S", "Zn", "S", "Zn", "Se", "Mg", "Se", "Zn", "Se", "Mg", "S", "Zn", "Se", "Mg", "Se", "Mg", "Se", "Mg", "Se", "Mg", "Se", "Mg", "Se", "Mg", "Se", "Mg", "Se", "Mg", "Se", "Mg", "Se", "Mg", "S", "In", "P", "In", "P", "In", "P", "In", "P", "In", "P", "In", "P", "In", "P", "In", "P", "In", "P", "In", "P", "In", "P", "In", "P", "In", "P", "In", "P", "In", "P", "In", "P", "In", "P", "In", "P", "In", "P", "In", "P", "In", "P", "In", "P", "In", "P", "In", "P", "In", "P", "In", "P", "In", "P", "In", "P", "In", "P", "In", "P", "In", "P", "In", "P"], "positions_A": [[0.033, 0.062, 1.08], [0.072, 1.454, 3.001], [2.009, 2.846, 3.042], [2.067, 4.308, 1.033], [8.314, 11.753, 4.997], [0.042, 1.443, 7.146], [2.047, 2.894, 7.108], [2.026, 4.295, 5.058], [0.048, 5.924, 1.087], [0.047, 7.427, 3.052], [1.993, 8.792, 3.043], [1.99, 10.31, 1.091], [0.01, 5.916, 5.006], [8.314, 7.375, 7.101], [2.079, 8.828, 7.117], [2.074, 10.261, 5.009], [4.107, 0.007, 1.041], [4.116, 1.534, 3.066], [6.342, 2.844, 3.022], [6.279, 4.45, 1.05], [4.207, 11.697, 5.046], [4.099, 1.499, 7.085], [6.245, 2.94, 7.121], [6.259, 4.417, 5.036], [4.144, 5.856, 1.04], [4.091, 7.446, 3.048], [6.305, 8.838, 3.088], [6.308, 10.419, 1.049], [4.113, 5.823, 5.048], [4.191, 7.383, 7.098], [6.27, 8.933, 7.068], [6.276, 10.343, 5.047], [0.033, 0.062, 9.201], [0.072, 1.454, 11.121], [2.009, 2.846, 11.162], [2.067, 4.308, 9.153], [8.314, 11.753, 13.117], [0.042, 1.443, 15.266], [2.047, 2.894, 15.228], [2.026, 4.295, 13.178], [0.048, 5.924, 9.207], [0.047, 7.427, 11.172], [1.993, 8.792, 11.163], [1.99, 10.31, 9.211], [0.01, 5.916, 13.126], [8.314, 7.375, 15.221], [2.079, 8.828, 15.237], [2.074, 10.261, 13.129], [4.107, 0.007, 9.161], [4.116, 1.534, 11.186], [6.342, 2.844, 11.142], [6.279, 4.45, 9.17], [4.207, 11.697, 13.166], [4.099, 1.499, 15.205], [6.245, 2.94, 15.241], [6.259, 4.417, 13.156], [4.144, 5.856, 9.16], [4.091, 7.446, 11.168], [6.305, 8.838, 11.208], [6.308, 10.419, 9.169], [4.113, 5.823, 13.168], [4.191, 7.383, 15.218], [6.27, 8.933, 15.188], [6.276, 10.343, 13.167], [0.0, 0.0, 17.281], [0.0, 1.471, 19.361], [2.081, 2.942, 19.361], [2.081, 4.414, 17.281], [0.0, 0.0, 21.442], [0.0, 1.471, 23.523], [2.081, 2.942, 23.523], [2.081, 4.414, 21.442], [0.0, 0.0, 25.603], [0.0, 1.471, 27.684], [2.081, 2.942, 27.684], [2.081, 4.414, 25.603], [0.0, 0.0, 29.765], [0.0, 1.471, 31.845], [2.081, 2.942, 31.845], [2.081, 4.414, 29.765], [0.0, 5.885, 17.281], [0.0, 7.356, 19.361], [2.081, 8.828, 19.361], [2.081, 10.299, 17.281], [0.0, 5.885, 21.442], [0.0, 7.356, 23.523], [2.081, 8.828, 23.523], [2.081, 10.299, 21.442], [0.0, 5.885, 25.603], [0.0, 7.356, 27.684], [2.081, 8.828, 27.684], [2.081, 10.299, 25.603], [0.0, 5.885, 29.765], [0.0, 7.356, 31.845], [2.081, 8.828, 31.845], [2.081, 10.299, 29.765], [4.161, 0.0, 17.281], [4.161, 1.471, 19.361], [6.242, 2.942, 19.361], [6.242, 4.414, 17.281], [4.161, 0.0, 21.442], [4.161, 1.471, 23.523], [6.242, 2.942, 23.523], [6.242, 4.414, 21.442], [4.161, 0.0, 25.603], [4.161, 1.471, 27.684], [6.242, 2.942, 27.684], [6.242, 4.414, 25.603], [4.161, 0.0, 29.765], [4.161, 1.471, 31.845], [6.242, 2.942, 31.845], [6.242, 4.414, 29.765], [4.161, 5.885, 17.281], [4.161, 7.356, 19.361], [6.242, 8.828, 19.361], [6.242, 10.299, 17.281], [4.161, 5.885, 21.442], [4.161, 7.356, 23.523], [6.242, 8.828, 23.523], [6.242, 10.299, 21.442], [4.161, 5.885, 25.603], [4.161, 7.356, 27.684], [6.242, 8.828, 27.684], [6.242, 10.299, 25.603], [4.161, 5.885, 29.765], [4.161, 7.356, 31.845], [6.242, 8.828, 31.845], [6.242, 10.299, 29.765]]}, "superlattice_after_relaxing": {"cell_A": [[8.323, 0.0, 0.0], [0.0, 11.77, 0.0], [0.0, 0.0, 32.886]], "symbols": ["Zn", "S", "Zn", "Se", "Mg", "Se", "Zn", "Se", "Mg", "S", "Zn", "Se", "Mg", "Se", "Mg", "Se", "Mg", "Se", "Mg", "Se", "Mg", "Se", "Mg", "Se", "Mg", "Se", "Mg", "Se", "Mg", "Se", "Mg", "S", "Zn", "S", "Zn", "Se", "Mg", "Se", "Zn", "Se", "Mg", "S", "Zn", "Se", "Mg", "Se", "Mg", "Se", "Mg", "Se", "Mg", "Se", "Mg", "Se", "Mg", "Se", "Mg", "Se", "Mg", "Se", "Mg", "Se", "Mg", "S", "In", "P", "In", "P", "In", "P", "In", "P", "In", "P", "In", "P", "In", "P", "In", "P", "In", "P", "In", "P", "In", "P", "In", "P", "In", "P", "In", "P", "In", "P", "In", "P", "In", "P", "In", "P", "In", "P", "In", "P", "In", "P", "In", "P", "In", "P", "In", "P", "In", "P", "In", "P", "In", "P", "In", "P", "In", "P", "In", "P", "In", "P", "In", "P"], "positions_A": [[0.028, 0.09, 1.004], [0.054, 1.42, 2.997], [2.003, 2.791, 3.084], [2.057, 4.346, 1.145], [8.299, 11.733, 4.991], [0.044, 1.418, 7.129], [2.055, 2.859, 7.114], [2.045, 4.267, 5.075], [0.028, 5.952, 1.085], [0.047, 7.399, 3.083], [1.997, 8.752, 3.048], [1.988, 10.289, 1.093], [0.028, 5.872, 5.012], [8.307, 7.341, 7.096], [2.063, 8.801, 7.105], [2.062, 10.243, 5.002], [4.134, -0.032, 1.006], [4.113, 1.481, 3.055], [6.324, 2.81, 3.013], [6.267, 4.43, 1.041], [4.196, 11.673, 5.051], [4.109, 1.467, 7.088], [6.254, 2.906, 7.102], [6.265, 4.389, 5.02], [4.139, 5.878, 1.032], [4.109, 7.428, 3.069], [6.32, 8.81, 3.119], [6.328, 10.364, 1.067], [4.125, 5.805, 5.055], [4.178, 7.361, 7.097], [6.265, 8.891, 7.056], [6.266, 10.325, 5.058], [0.031, 0.035, 9.179], [0.054, 1.433, 11.091], [2.004, 2.807, 11.145], [2.058, 4.285, 9.146], [8.301, 11.734, 13.075], [0.053, 1.488, 15.169], [2.062, 2.976, 15.281], [2.042, 4.267, 13.143], [0.033, 5.895, 9.199], [0.049, 7.398, 11.158], [1.997, 8.765, 11.148], [1.994, 10.285, 9.193], [0.031, 5.869, 13.09], [8.308, 7.35, 15.178], [2.08, 8.821, 15.246], [2.056, 10.231, 13.115], [4.118, -0.029, 9.158], [4.112, 1.493, 11.187], [6.322, 2.824, 11.125], [6.266, 4.42, 9.147], [4.19, 11.663, 13.172], [4.092, 1.496, 15.201], [6.24, 2.946, 15.238], [6.266, 4.396, 13.131], [4.134, 5.828, 9.147], [4.103, 7.424, 11.152], [6.316, 8.818, 11.195], [6.311, 10.38, 9.15], [4.12, 5.786, 13.13], [4.178, 7.342, 15.174], [6.247, 8.903, 15.162], [6.267, 10.322, 13.145], [0.005, -0.039, 17.384], [0.0, 1.524, 19.381], [2.08, 2.993, 19.328], [2.08, 4.367, 17.174], [0.0, 0.034, 21.454], [0.002, 1.504, 23.538], [2.081, 2.98, 23.515], [2.081, 4.453, 21.427], [0.003, 0.04, 25.629], [0.003, 1.508, 27.719], [2.082, 2.986, 27.696], [2.082, 4.448, 25.605], [0.002, 0.039, 29.812], [0.008, 1.421, 31.957], [2.075, 2.875, 31.776], [2.081, 4.457, 29.788], [0.001, 5.81, 17.374], [0.006, 7.395, 19.358], [2.08, 8.88, 19.354], [2.082, 10.303, 17.255], [0.002, 5.929, 21.448], [0.003, 7.396, 23.531], [2.082, 8.866, 23.533], [2.082, 10.332, 21.451], [0.004, 5.923, 25.611], [0.003, 7.387, 27.697], [2.084, 8.86, 27.691], [2.083, 10.336, 25.615], [0.0, 5.933, 29.795], [0.005, 7.35, 31.901], [2.07, 8.788, 31.749], [2.088, 10.352, 29.76], [4.153, -0.03, 17.402], [4.162, 1.529, 19.392], [6.244, 2.996, 19.372], [6.24, 4.397, 17.261], [4.164, 0.032, 21.455], [4.164, 1.508, 23.53], [6.245, 2.979, 23.533], [6.244, 4.457, 21.459], [4.163, 0.038, 25.61], [4.164, 1.514, 27.684], [6.246, 2.983, 27.688], [6.246, 4.453, 25.61], [4.166, 0.059, 29.774], [4.162, 1.457, 31.887], [6.254, 2.869, 31.75], [6.247, 4.453, 29.771], [4.159, 5.816, 17.376], [4.155, 7.396, 19.363], [6.242, 8.873, 19.318], [6.237, 10.317, 17.222], [4.162, 5.927, 21.451], [4.163, 7.396, 23.534], [6.245, 8.867, 23.521], [6.244, 10.324, 21.427], [4.163, 5.92, 25.613], [4.164, 7.383, 27.7], [6.244, 8.861, 27.686], [6.245, 10.336, 25.607], [4.166, 5.94, 29.808], [4.16, 7.37, 31.91], [6.256, 8.79, 31.764], [6.241, 10.346, 29.762]]}, "run_times": ["r²SCAN+rVV10 relaxation of a strained layer in VASP, 2 runs (4 to 32 atoms): 53 to 5,362 s each on 16 vCPUs (AMD EPYC, Intel Xeon).", "r²SCAN and HSE06 levels of a strained layer in VASP, 2 runs (4 to 32 atoms): 90 to 1,840 s each on 16 vCPUs (AMD EPYC, Intel Xeon).", "r²SCAN levels of a strained layer, without and with spin–orbit coupling, in VASP, 2 runs (4 to 32 atoms): 52 to 674 s each on 16 vCPUs (Intel Xeon).", "r²SCAN relaxation of the superlattice in VASP (128 atoms): 3,461 s on 60 vCPUs (AMD EPYC)."]}